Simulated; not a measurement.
{"formula": "AlGeSe3", "space_group": "P-31m", "property": "one free layer's structure and bands, and the energy to peel it off the crystal", "method": {"name": "r²SCAN+rVV10, with HSE06 for the gap that is marked so", "program": "dft", "known_error": "In our tests its exfoliation energies lay within the wide scatter of measurements for three crystals and 35% under the one measurement for a fourth, the gaps of 11 monolayers were on average a fifth narrower than tunnelling spectra give on a substrate (which itself narrows them), and the ionisation energies of three dichalcogenides were within 0.15 eV of the usual values on a substrate, so that with the narrow gaps their affinities came out 0.4 to 0.6 eV too large, while wide-gap BN's ionisation energy was 1.5 eV too small. Those tests were all without HSE06."}, "notes": ["Here k is in the reciprocal vectors of the layer's cell.", "The layer's values leave out spin–orbit coupling.", "The shortest contact between the crystal's layers is Se–Se.", "The layer was relaxed with about 14 Å of vacuum between its images, keeping its symmetry, and wasn't tested for distortions or unstable vibrations. Its cell is converged to about 0.3% by its stress, with any steps made between relaxations in fixed cells.", "The space group and the ground state are the bulk crystal's, as are the sizes of the errors in the later notes, though their warnings about the method hold for the layer too.", "The remaining notes are on the crystal's structure and ground state.", "The gap in r²SCAN+rVV10 is typically 20 to 30% too narrow, by our tests."], "caution": "Some of these results are doubtful; see the notes after them.", "structure": {"free_layer": {"layer_group_in_its_standard_setting": "p-31m", "cell": {"a": 6.364, "b": 6.364, "gamma": 120.0}, "columns": ["element", "x", "y", "height_Å"], "atoms": [["Al", 0.3333, 0.6667, 0.0], ["Al", 0.6667, 0.3333, 0.0], ["Ge", 0.0, 0.0, -1.165], ["Ge", 0.0, 0.0, 1.165], ["Se", 0.0, 0.3645, -1.632], ["Se", 0.3645, 0.0, -1.632], ["Se", 0.6355, 0.6355, -1.632], ["Se", 0.0, 0.6355, 1.632], ["Se", 0.3645, 0.3645, 1.632], ["Se", 0.6355, 0.0, 1.632]], "relaxed_in": "r²SCAN+rVV10"}, "bulk_crystal": {"cell": {"a": 6.364, "c": 6.694}, "sites": [["Al", "2c", "1/3", "2/3", 0], ["Ge", "2e", 0, 0, 0.174], ["Se", "6k", 0.3641, 0, 0.2441]], "relaxed_in": "r²SCAN+rVV10", "starting_structure": "a calculated one, made by putting other elements into a structure from the Materials Project or the Crystallography Open Database and relaxing it with the learned potential PET-OMat"}}, "values": {"exfoliation_energy_meV_per_Å2": 15.9, "exfoliation_energy_meV_per_atom": 56, "exfoliation_energy_from_a_better_stacking_meV_per_Å2": 17.7, "layer_band_gap_eV": 2.24, "layer_gap_is_direct": false, "layer_least_direct_gap_eV": 2.43, "layer_valence_top_at": "a point near k = (0.29, 0.04)", "layer_conduction_bottom_at": "Γ", "layer_band_gap_hse06_eV": 2.67, "layer_ionisation_energy_eV": 6.17, "layer_electron_affinity_eV": 3.92, "layer_magnetic_order": "none", "layer_thickness_between_outermost_nuclei_Å": 3.26, "layer_strain_when_freed_percent": 0.0, "layer_spacing_in_the_crystal_Å": 6.69, "shortest_contact_between_layers_Å": 3.84}, "ground_state": {"method": "r²SCAN+rVV10", "program": "dft", "energy_above_hull_meV_per_atom": 12, "magnetic_order": "none"}, "notes_on_the_results": {"notes": ["By an estimate from runs of rigid layers, the crystal would gain 1.9 meV/Å² by sliding its layers to another stacking.", "Where the edges lie is less sure than the gap, since other valleys may come close.", "In HSE06, by the DFT code, at the same positions and without spin–orbit coupling, the layer's gap is 2.67 eV, indirect by 0.18 eV. The crystal's gap in HSE06 is 2.08 eV."]}, "run_times": {"this_property": ["r²SCAN+rVV10 single point, 9 runs (10 atoms): from 8 s to 14 s (both of those: 4×4×4 k-mesh) on 4 vCPUs (AMD EPYC), summing to 88 s.", "r²SCAN+rVV10 relaxation in a fixed cell, 2 runs (10 atoms, 16 k-points, cell with vacuum): 12 s (4 steps) and 16 s (5 steps) on 4 vCPUs (AMD EPYC).", "r²SCAN+rVV10 single point with band energies (10 atoms, 16 k-points, bands at 18 k-points, cell with vacuum): 19 s on 4 vCPUs (AMD EPYC).", "r²SCAN+rVV10 single point with band energies (10 atoms, 16 k-points, bands at 32 k-points, cell with vacuum): 10 s on 16 vCPUs (AMD EPYC).", "HSE06 single point with band energies (10 atoms, 32 k-points, bands at 2 k-points, cell with vacuum): 36 s on 32 vCPUs (AMD EPYC).", "HSE06 single point with band energies (10 atoms, 4×4×4 k-mesh, bands at 3 k-points): 33 s on 16 vCPUs (AMD EPYC).", "Together these used 40 vCPU-minutes."]}}